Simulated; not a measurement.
{"formula": "La6FeIn2", "space_group": "I4/mmm", "property": "plasma frequency and Fermi velocity", "method": {"name": "r²SCAN", "program": "The DFT code and BoltzTraP2 26.3.1", "known_error": "In our tests on 28 metals, its plasma frequencies missed the measured ones by 13% in the median and were mostly too high, most of all in the magnets Fe and FeSn, at 1.7 and 2.6 times the measured."}, "notes": ["BoltzTraP2 interpolated the bands from 480 irreducible k-points. The sums over the Fermi surface are at 300 K, without spin–orbit coupling. The plasma frequency is Drude's, unscreened. All electrons are taken to have one mean free path λ, which isn't calculated. Correlations that make electrons heavier are left out.", "The remaining notes are on the crystal's structure and ground state.", "r²SCAN puts the magnetic metals Cr, Fe and Co too low in energy beside many of their compounds, so one that has been made can seem unstable, most of all where that element is among its competing phases."], "structure": {"cell": {"a": 7.333, "c": 10.588}, "sites": [["La", "4e", 0, 0, 0.2674], ["La", "8h", 0.2418, 0.2418, 0], ["Fe", "2a", 0, 0, 0], ["In", "4d", 0, 0.5, 0.25]], "relaxed_in": "r²SCAN", "starting_structure": "a calculated one from the Alexandria database"}, "values": {"plasma_frequency_eV": 2.52, "rms_fermi_velocity_1e5_m_per_s": 3.15, "resistivity_times_mean_free_path_1e-16_ohm_m2": 26.0, "lowest_plasma_frequency_eV": 2.02, "highest_plasma_frequency_eV": 2.74, "resistivity_times_mean_free_path_along_best_axis_1e-16_ohm_m2": 22.9, "resistivity_times_mean_free_path_along_worst_axis_1e-16_ohm_m2": 35.6}, "ground_state": {"method": "r²SCAN", "program": "dft", "energy_above_hull_meV_per_atom": 54, "magnetic_order": "none"}, "notes_on_the_results": {"notes": ["The plasma frequency is 2.74 eV in the ab plane and 2.02 along c, with a root mean square of 2.52. On their own k-mesh, these sums have 0.78 states per eV and atom at the Fermi level.", "The resistivity times λ is 22.9 × 10⁻¹⁶ Ω m² in the ab plane and 35.6 along c, with a harmonic mean of 26.0.", "The remaining notes are on the crystal's structure and ground state.", "The crystal's relaxation began in space group C2/m with 9 atoms in the primitive cell, and ended within 0.03 Å of the higher symmetry of space group I4/mmm."]}, "run_times": {"this_property": ["r²SCAN single point with band energies (9 atoms, 200 k-points, bands at 40 k-points): 24 s on 4 vCPUs (AMD EPYC).", "r²SCAN single point with band energies, 6 runs (9 atoms, 200 k-points): from 13 s (bands at 75 k-points) to 33 s (bands at 320 k-points) on 16 vCPUs (AMD EPYC), summing to 2.6 min.", "BoltzTraP2, band interpolation and Boltzmann transport, 4 runs (9 atoms, 6 bands): from 4 s (40 irreducible k-points) to 6 s (480 irreducible k-points) on 4 vCPUs (AMD EPYC), summing to 18 s.", "Together these used 44 vCPU-minutes."]}}